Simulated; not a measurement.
{"formula": "Li8ThO6", "space_group": "R-3", "property": "orbital make-up of the electronic states", "method": {"name": "r²SCAN, with Löwdin's projections of the states", "program": "our DFT code", "known_error": "In our tests on 61 crystals, our DFT code and VASP agreed within 0.05 eV on a centre and 1 point on a share nine times in ten, but another choice of orbitals often changes a share by 10 to 60% of itself, and typically moves a centre by 0.1 eV, or by 0.3 for an early metal's d and 0.7 for a metal's p."}, "notes": ["Our DFT code projects the states on free atoms' orbitals, made orthogonal by Löwdin's method, and our own script averages over energy, so counts and shares are approximate.", "A shell's centre is the mean energy of the middle 80% of its filled states, over all its element's atoms, and its marks are the means around their 10% and 90% points. Its count includes its share of the bonds, so a formally empty shell has one too.", "What a shell has below the lowest energy that is counted, as in the 2s bands of N, O and F, is left out, so its count can be short.", "Energies are from the valence-band top, and states are counted down to −12 eV. A shell may have gaps between its marks, so its centre is a mean and needn't be a level. Weight in a distant band can pull a mark far out, and the centre too.", "The shares of the highest filled and the lowest empty state are means over any states that are degenerate with them. Those within 0.3 eV can differ, since a flatter band nearby can outweigh that state.", "In reality the 5f states of Th are much changed by spin–orbit coupling and by correlation, which are left out, so their figures are only a rough guide.", "The d shell of Th is wide enough to take in part of the neighbours' states, so its weight in the filled states can be too high.", "The f shell of Th is empty in the free atom, so its count is mixed in from other states, and its weight in the filled states depends much on the projection.", "These states are calculated without spin–orbit coupling, which would split Th 5f and Th 6d.", "The remaining notes are on the crystal's structure and ground state.", "The gap in r²SCAN is typically 20 to 30% too narrow, by our tests.", "With spin–orbit coupling a gap in r²SCAN is usually too narrow, so it needn't be nearer the real one than the gap without."], "caution": "Some of these results are doubtful; see the notes after them.", "values": {"filled_shells": {"Th 6d": {"electrons_per_atom": 1.6, "centre_eV": -2.31, "lower_mark_eV": -2.9, "upper_mark_eV": -1.5}, "Th 5f": {"electrons_per_atom": 0.7, "centre_eV": -1.07, "lower_mark_eV": -2.0, "upper_mark_eV": -0.3}, "O 2p": {"electrons_per_atom": 5.2, "centre_eV": -1.38, "lower_mark_eV": -2.5, "upper_mark_eV": -0.4}}, "shares_within_0.3_eV_of_the_valence_band_top_percent": {"O 2p": 89, "Th 5f": 3, "the rest": 8}, "shares_within_0.3_eV_of_the_conduction_band_bottom_percent": {"O 2p": 5, "Th 6d": 3, "Th 5f": 1, "the rest": 90}, "shares_of_the_highest_filled_state_percent": {"O 2p": 90, "Th 5f": 2, "the rest": 8}, "shares_of_the_lowest_empty_state_percent": {"O 2p": 3, "Th 6d": 3, "the rest": 94}}, "structure": {"cell": {"a": 5.653, "c": 16.527}, "sites": [["Li", "6c", 0, 0, 0.3717], ["Li", "18f", 0.0206, 0.3044, 0.2074], ["Th", "3a", 0, 0, 0], ["O", "18f", 0.0032, 0.3592, 0.7551]], "relaxed_in": "r²SCAN", "starting_structure": "a calculated one from the Alexandria database"}, "ground_state": {"method": "r²SCAN", "program": "our DFT code", "energy_above_hull_meV_per_atom": 59, "magnetic_order": "none"}, "notes_on_the_results": {"notes": ["The rest of the states lies in shells that aren't named, such as most elements' outer s, or in no orbital, as between the atoms. At the conduction-band bottom it is so large that the named shells are a poor description. Most metals' empty p shells aren't projected on, so their neighbours' counts and shares take in part of that weight."]}, "run_times": {"this_property": ["Our DFT code, r²SCAN single point with density of states (15 atoms, 6×6×6 k-mesh, 12×12×12 k-mesh for the density of states): 26 s on 16 vCPUs (Intel Xeon)."]}}